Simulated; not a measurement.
{"formula": "SrPt5Ge2", "space_group": "Immm", "property": "electric field gradients and quadrupole couplings", "method": {"name": "r²SCAN", "program": "dft", "known_error": "These runs use's own PAW data, which differ from the ground state's."}, "notes": ["The gradients are for atoms at rest. Vzz is the tensor's principal value of largest size. A coupling is the size of eQVzz/h, for the isotope's tabulated quadrupole moment Q (Stone, IAEA, INDC(NDS)-0833, 2021). A site's number counts its element's sites in the structure's order.", "Spin–orbit coupling is left out, which can move the gradients at and beside Pt. In our tests it moved some heavy elements' by next to nothing, and Bi's in Bi₂Se₃ by over half."], "caution": "Some of these results are doubtful; see the notes after them.", "structure": {"cell": {"a": 3.992, "b": 7.198, "c": 9.881}, "sites": [["Sr", "2a", 0, 0, 0], ["Pt", "2d", 0.5, 0, 0.5], ["Pt", "8l", 0, 0.1948, 0.3524], ["Ge", "4j", 0.5, 0, 0.2514]], "relaxed_in": "r²SCAN", "starting_structure": "a calculated one from the Alexandria database"}, "values": {"sites": {"Sr": {"Vzz_1e21_V_per_m2": 3.87, "asymmetry": 0.15, "isotope": "87Sr", "quadrupole_coupling_size_MHz": 28.6, "highest_NQR_line_MHz": 4.75}, "Pt1": {"Vzz_1e21_V_per_m2": 4.13, "asymmetry": 0.46, "Vzz_axis": "along b"}, "Pt2": {"Vzz_1e21_V_per_m2": -5.96, "asymmetry": 0.56, "Vzz_axis": "towards a neighbouring Ge"}, "Ge": {"Vzz_1e21_V_per_m2": 9.93, "asymmetry": 0.18, "isotope": "73Ge", "quadrupole_coupling_size_MHz": 47.1, "highest_NQR_line_MHz": 7.82}}}, "ground_state": {"method": "r²SCAN", "program": "dft", "energy_above_hull_meV_per_atom": 6, "magnetic_order": "none"}, "notes_on_the_results": {"notes": ["By Löwdin's projections in the DFT code, Pt1's d orbitals hold 8.98 electrons, and dxy + dx²−y² − (dxz + dyz)/2 − dz² is −0.15, with z along the axis of Vzz; Pt2's d orbitals hold 9.03 electrons, and dxy + dx²−y² − (dxz + dyz)/2 − dz² is +0.14, with z along the axis of Vzz. These counts move charge from anions to cations, so they compare only between sites with like neighbours, and to about 0.03 electron. A positive imbalance makes Vzz more positive, but uneven p orbitals, which aren't counted, often outweigh it.", "The gradient at Pt1 and Pt2 is what is left of large parts that cancel.", "At Sr and Ge, a coarser mesh of k-points may change the gradient by up to a quarter, or by 0.04 × 10²¹ V/m² where it is small.", "We haven't compared a gradient at Pt1 and Pt2 with measurement, so the known error doesn't cover it."]}, "run_times": {"this_property": ["r²SCAN single point with electric field gradients (8 atoms, 3,600 k-points): 4.1 min on 4 vCPUs (Intel Xeon).", "r²SCAN single point with electric field gradients on a coarser k-mesh as a check (8 atoms, 1,536 k-points): 2.6 min on 4 vCPUs (Intel Xeon).", "r²SCAN single point (8 atoms, 640 k-points): 31 s on 4 vCPUs (AMD EPYC).", "Together these used 29 vCPU-minutes."]}}